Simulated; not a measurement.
{"material": "amorphous Sc₀.₅Ti₀.₅O₁.₂₇N₀.₃₂ on monolayer WS₂", "family": "amorphous insulators on monolayer channels", "design": {"channel": "WS2", "host": "Ti", "guest": "Sc", "share": 0.5, "nitrogen": 0.2}, "what": "one cell of amorphous Sc₀.₅Ti₀.₅O₁.₂₇N₀.₃₂", "formula": "Sc21Ti21N13O54", "method": "Quenched from the melt with the learned potential PET-MAD, which also gave the vibrations, and relaxed with its cell in r²SCAN (our DFT code). The gap with vibrations is from one snapshot, so its difference from the gap at rest is noisy. A gap is at Γ. It passes over one filled level for every 20 anions, and up to as many empty ones that are spread over fewer than ten atoms. The optical permittivity is from r²SCAN in VASP.", "check_against_measurements": {"summary": "This method failed its check, against 20 barriers for holes by photoemission on MoS₂ and WS₂ of one or more layers. A change of insulator was 1.31 eV off (root mean square), where 0.5 was allowed and predicting no change gives 1.28. The values were 1.0 eV off, and the worst, one each of TiO₂ and ZnO, 2.5 eV. Three changes of channel on silica were 0.95 eV off, against 0.57. Six conduction edges by internal photoemission were from 0.4 eV too low to 1.4 eV too high. These figures are from before hydrogen was tethered to the anions in the melt. The channel's gap, which the barrier for electrons subtracts, is unchecked, as are the density, the permittivity and the bonds.", "properties": {}}, "caveats": ["By our own rule, a cell is partly crystallised if its cations' strongest Bragg peak is over half a perfect crystal's. Glassy ones have 0.15 to 0.4 of it, and some lie between.", "The hybrid's gaps of these glasses can miss those of real films by about 2 eV either way. Silica's is 9.9 eV against a measured 8.9 (Afanas'ev and Stesmans, 2000)."], "quench_ps": 14.7, "partly_crystallised": false, "density_g_cm3": 3.576, "optical_permittivity_zz": 5.003, "gap_ev": {"r2scan": 2.878, "hse06": 3.821, "dielectric_dependent_pbe0": 4.159, "dielectric_dependent_pbe0_with_vibrations": 3.814}, "cations": {"Sc": {"anions_around": 5.905, "median_bond_angstrom": 2.128}, "Ti": {"anions_around": 5.048, "median_bond_angstrom": 1.924}}, "largest_force_left_ev_angstrom": 0.04, "structure_from_learned_potential": {"lattice_angstrom": [[11.114, 0.0, 0.0], [0.0, 11.114, 0.0], [0.0, 0.0, 11.114]], "sites_fractional": [["O", 0.9002, 0.3271, 0.249], ["O", 0.1691, 0.172, 0.09], ["O", 0.0493, 0.9392, 0.4466], ["O", 0.2303, 0.7517, 0.2298], ["N", 0.2553, 0.8903, 0.0056], ["O", 0.0943, 0.6822, 0.0513], ["Ti", 0.2589, 0.1296, 0.23], ["Ti", 0.8547, 0.9477, 0.0609], ["Ti", 0.4434, 0.6372, 0.7441], ["O", 0.7915, 0.3689, 0.7706], ["Sc", 0.5404, 0.0333, 0.2104], ["O", 0.0234, 0.5159, 0.8398], ["N", 0.9627, 0.8532, 0.2337], ["Ti", 0.9045, 0.6965, 0.1535], ["Ti", 0.9917, 0.4407, 0.3301], ["O", 0.0438, 0.3956, 0.4787], ["Sc", 0.7289, 0.7643, 0.8594], ["Ti", 0.14, 0.846, 0.1135], ["N", 0.2358, 0.1708, 0.3974], ["O", 0.6589, 0.6183, 0.5337], ["Sc", 0.8941, 0.9375, 0.5713], ["Sc", 0.5759, 0.7848, 0.5068], ["Sc", 0.7313, 0.5103, 0.2177], ["O", 0.8607, 0.0262, 0.9109], ["N", 0.9068, 0.2636, 0.9815], ["N", 0.776, 0.7073, 0.2675], ["Sc", 0.1892, 0.5614, 0.1833], ["O", 0.2584, 0.4993, 0.5756], ["O", 0.4202, 0.7221, 0.6064], ["N", 0.7783, 0.0736, 0.6262], ["Sc", 0.9141, 0.3577, 0.6091], ["O", 0.7121, 0.9496, 0.1641], ["O", 0.357, 0.611, 0.0761], ["O", 0.5729, 0.4451, 0.3008], ["Ti", 0.7357, 0.1556, 0.4418], ["O", 0.572, 0.1569, 0.0567], ["Sc", 0.4075, 0.7763, 0.0073], ["N", 0.6203, 0.17, 0.7962], ["O", 0.1865, 0.4603, 0.0199], ["Sc", 0.2257, 0.3692, 0.4336], ["N", 0.8437, 0.0241, 0.388], ["O", 0.2399, 0.7905, 0.4513], ["O", 0.6051, 0.9074, 0.3597], ["Ti", 0.9878, 0.0056, 0.2923], ["Sc", 0.8674, 0.4463, 0.9314], ["Sc", 0.3255, 0.6315, 0.4781], ["Sc", 0.646, 0.7762, 0.1269], ["O", 0.2733, 0.0169, 0.6353], ["O", 0.3041, 0.543, 0.8364], ["O", 0.3912, 0.3175, 0.5152], ["Ti", 0.2697, 0.0521, 0.9774], ["N", 0.4622, 0.6973, 0.3582], ["Sc", 0.5586, 0.2994, 0.1817], ["Ti", 0.1428, 0.604, 0.9001], ["O", 0.9688, 0.7108, 0.5274], ["O", 0.8757, 0.5397, 0.0971], ["O", 0.8554, 0.5354, 0.612], ["O", 0.3689, 0.0681, 0.1185], ["O", 0.1348, 0.3972, 0.2638], ["O", 0.7076, 0.3669, 0.0965], ["O", 0.3104, 0.5195, 0.3283], ["O", 0.5827, 0.8049, 0.963], ["Ti", 0.8189, 0.2409, 0.1469], ["Sc", 0.6868, 0.5201, 0.7016], ["O", 0.1664, 0.9869, 0.2406], ["O", 0.5988, 0.6755, 0.7646], ["O", 0.5022, 0.4808, 0.7066], ["O", 0.9777, 0.2208, 0.7094], ["O", 0.0241, 0.9261, 0.0195], ["Ti", 0.5051, 0.1798, 0.9072], ["O", 0.3741, 0.7675, 0.831], ["Sc", 0.3866, 0.9148, 0.7259], ["Ti", 0.6186, 0.0728, 0.6528], ["O", 0.382, 0.9774, 0.3735], ["O", 0.7656, 0.8133, 0.492], ["Ti", 0.4651, 0.5502, 0.2395], ["O", 0.869, 0.82, 0.7447], ["O", 0.4701, 0.8575, 0.1655], ["O", 0.4173, 0.4023, 0.1291], ["Ti", 0.0163, 0.1418, 0.0095], ["Ti", 0.8116, 0.6374, 0.4738], ["O", 0.8012, 0.5992, 0.8351], ["N", 0.5741, 0.1382, 0.5027], ["Sc", 0.9496, 0.6564, 0.7179], ["N", 0.8207, 0.7805, 0.029], ["Ti", 0.3429, 0.4495, 0.9878], ["O", 0.5882, 0.6056, 0.1392], ["O", 0.4024, 0.3184, 0.8922], ["O", 0.8022, 0.2898, 0.4952], ["O", 0.5482, 0.9163, 0.6489], ["O", 0.2203, 0.2596, 0.688], ["Sc", 0.0708, 0.763, 0.3881], ["Sc", 0.0151, 0.9093, 0.8332], ["Ti", 0.1225, 0.1342, 0.7169], ["Sc", 0.3433, 0.3852, 0.6893], ["O", 0.6912, 0.185, 0.2661], ["Sc", 0.2216, 0.9866, 0.469], ["O", 0.0358, 0.6079, 0.2857], ["Ti", 0.7632, 0.8814, 0.3321], ["O", 0.0958, 0.7353, 0.8081], ["O", 0.4445, 0.1927, 0.2824], ["O", 0.8333, 0.509, 0.3738], ["Ti", 0.4164, 0.1757, 0.4444], ["Sc", 0.8141, 0.183, 0.8026], ["O", 0.0351, 0.9874, 0.6753], ["N", 0.9236, 0.0941, 0.1511], ["Ti", 0.3719, 0.8239, 0.3016], ["N", 0.1272, 0.0824, 0.8758], ["O", 0.399, 0.0489, 0.8656]]}, "structure_after_r2scan": {"lattice_angstrom": [[11.469, 0.427, 0.146], [0.427, 11.185, 0.278], [0.146, 0.278, 10.866]], "sites_fractional": [["O", 0.9229, 0.3221, 0.2393], ["O", 0.1302, 0.1803, 0.0681], ["O", 0.0556, 0.9117, 0.4327], ["O", 0.213, 0.7422, 0.2227], ["N", 0.2351, 0.909, 0.032], ["O", 0.1084, 0.6591, 0.0361], ["Ti", 0.2035, 0.1996, 0.2376], ["Ti", 0.8546, 0.9451, 0.0461], ["Ti", 0.4324, 0.653, 0.747], ["O", 0.7765, 0.3871, 0.7777], ["Sc", 0.4669, 0.0268, 0.2203], ["O", 0.0185, 0.513, 0.8428], ["N", 0.9781, 0.8419, 0.206], ["Ti", 0.885, 0.6984, 0.146], ["Ti", 0.9974, 0.4324, 0.321], ["O", 0.0467, 0.3775, 0.472], ["Sc", 0.6888, 0.7739, 0.8575], ["Ti", 0.1122, 0.8188, 0.0866], ["N", 0.265, 0.189, 0.4003], ["O", 0.6676, 0.6193, 0.5289], ["Sc", 0.8983, 0.9145, 0.5495], ["Sc", 0.5688, 0.7705, 0.4821], ["Sc", 0.7314, 0.497, 0.2244], ["O", 0.854, 0.0473, 0.911], ["N", 0.8969, 0.2749, 0.9723], ["N", 0.7727, 0.7189, 0.279], ["Sc", 0.2059, 0.547, 0.1843], ["O", 0.2368, 0.491, 0.5794], ["O", 0.4377, 0.7649, 0.611], ["N", 0.8003, 0.0667, 0.6256], ["Sc", 0.9087, 0.3665, 0.5932], ["O", 0.7167, 0.9493, 0.1585], ["O", 0.3677, 0.6088, 0.08], ["O", 0.5796, 0.4347, 0.3104], ["Ti", 0.7434, 0.1558, 0.4638], ["O", 0.5461, 0.1475, 0.0767], ["Sc", 0.3893, 0.7837, 0.0118], ["N", 0.6265, 0.1584, 0.813], ["O", 0.2161, 0.4492, 0.0206], ["Sc", 0.235, 0.3689, 0.4453], ["N", 0.8412, 0.0129, 0.3817], ["O", 0.2444, 0.744, 0.4517], ["O", 0.5842, 0.9054, 0.3462], ["Ti", 0.9784, 0.9949, 0.2865], ["Sc", 0.8628, 0.4572, 0.93], ["Sc", 0.3507, 0.5992, 0.4961], ["Sc", 0.6268, 0.7857, 0.1411], ["O", 0.361, 0.0357, 0.5859], ["O", 0.3134, 0.55, 0.8339], ["O", 0.3978, 0.3108, 0.5406], ["Ti", 0.2485, 0.067, 0.9889], ["N", 0.4646, 0.6803, 0.3579], ["Sc", 0.57, 0.278, 0.2054], ["Ti", 0.1467, 0.5831, 0.8893], ["O", 0.9582, 0.7126, 0.5107], ["O", 0.8664, 0.5424, 0.0968], ["O", 0.8631, 0.5421, 0.609], ["O", 0.3221, 0.1174, 0.1419], ["O", 0.1571, 0.3705, 0.257], ["O", 0.7105, 0.3629, 0.1052], ["O", 0.3188, 0.5077, 0.3345], ["O", 0.5604, 0.8076, 0.973], ["Ti", 0.8279, 0.2413, 0.1543], ["Sc", 0.6977, 0.5351, 0.7002], ["O", 0.1044, 0.0906, 0.302], ["O", 0.5761, 0.6358, 0.808], ["O", 0.4555, 0.5265, 0.643], ["O", 0.9658, 0.231, 0.7101], ["O", 0.0082, 0.8821, 0.9686], ["Ti", 0.5008, 0.1723, 0.9168], ["O", 0.3581, 0.7911, 0.8286], ["Sc", 0.4208, 0.9266, 0.7255], ["Ti", 0.6508, 0.0525, 0.6792], ["O", 0.3395, 0.9488, 0.3531], ["O", 0.7525, 0.8192, 0.4946], ["Ti", 0.4751, 0.5438, 0.2411], ["O", 0.9227, 0.8385, 0.7228], ["O", 0.4445, 0.8511, 0.1672], ["O", 0.4379, 0.3969, 0.1334], ["Ti", 0.9983, 0.1417, 0.9877], ["Ti", 0.8153, 0.6489, 0.4607], ["O", 0.7993, 0.6269, 0.8144], ["N", 0.5939, 0.1245, 0.5322], ["Sc", 0.9526, 0.6591, 0.7123], ["N", 0.7983, 0.7809, 0.0246], ["Ti", 0.3688, 0.4518, 0.9907], ["O", 0.5992, 0.6068, 0.1496], ["O", 0.4213, 0.3288, 0.8822], ["O", 0.7881, 0.2968, 0.51], ["O", 0.5992, 0.8973, 0.7266], ["O", 0.2198, 0.2666, 0.7044], ["Sc", 0.0856, 0.742, 0.3787], ["Sc", 0.0667, 0.898, 0.7921], ["Ti", 0.1146, 0.1579, 0.717], ["Sc", 0.3404, 0.3903, 0.6987], ["O", 0.7218, 0.199, 0.2819], ["Sc", 0.2051, 0.0202, 0.4622], ["O", 0.0507, 0.5862, 0.2803], ["Ti", 0.7431, 0.8959, 0.3249], ["O", 0.116, 0.7132, 0.7843], ["O", 0.4851, 0.1658, 0.3211], ["O", 0.8495, 0.5062, 0.3701], ["Ti", 0.4271, 0.1619, 0.4862], ["Sc", 0.8051, 0.203, 0.8081], ["O", 0.1124, 0.0131, 0.634], ["N", 0.9183, 0.0809, 0.135], ["Ti", 0.3419, 0.7961, 0.3076], ["N", 0.12, 0.0727, 0.8673], ["O", 0.391, 0.0582, 0.8817]]}, "run_times": ["r²SCAN and HSE06 on the channel in our DFT code, 2 runs (3 to 12 atoms): 22 to 28 s each on 16 vCPUs (AMD EPYC, Intel Xeon).", "melt, quench and vibrations of the glass with PET-MAD, 6 runs (109 atoms): 969 to 2,517 s each on 4 vCPUs (AMD EPYC, Intel Xeon).", "r²SCAN relaxation of the glass in our DFT code, 6 runs (109 atoms): 212 to 484 s each on 16 vCPUs (AMD EPYC).", "levels of the glass in our DFT code, once with HSE06 and twice with dielectric-dependent PBE0, 6 runs (109 atoms): 294 to 658 s each on 16 vCPUs (AMD EPYC, Intel Xeon).", "melt and quench of the film with PET-MAD, 16 runs (131 atoms): 797 to 1,098 s each on 4 vCPUs (Intel Xeon).", "relaxation of the sheet on the film with PET-MAD and D3, 16 runs (167 atoms): 340 to 648 s each on 4 vCPUs (AMD EPYC, Intel Xeon).", "r²SCAN+rVV10 relaxation of the stack in our DFT code, 16 runs (167 atoms): 54 to 185 s each on 16 vCPUs (AMD EPYC, Intel Xeon)."]}